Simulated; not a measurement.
{"formula": "NaNd2IrO6", "space_group": "P2_1/c", "property": "band gap", "method": {"name": "HSE06, without phonons or spin–orbit coupling", "program": "our DFT code", "known_error": "In our one test on a magnet of a 4d or 5d metal HSE06's gap was about 2 eV wider than the measured one, and in 44 magnetic insulators of 3d metals it missed by 0.7 eV on average."}, "notes": ["Whether the gap is direct is judged in the zone of the magnetic cell, which is twice as large as the crystal's primitive cell and folds its bands.", "Real 4f levels can lie within the gap, and absorb light below it.", "HSE06 with spin–orbit coupling isn't set up here for magnets.", "Spin–orbit coupling, which is left out, may change this gap.", "An atomic sphere holds only a third to three quarters of a 4d or 5d ion's spin.", "The remaining notes are on the crystal's structure and ground state.", "Nd is calculated as trivalent, with its 4f electrons held in the core, so their moment and levels are left out. Its PAW file is pslibrary's, regenerated with an added f projector that was set by agreement with VASP.", "r²SCAN can choose the wrong magnetic order, or give one to a crystal that really has none."], "caution": "Some of these results are doubtful; see the notes after them.", "values": {"band_gap_eV": 1.59, "gap_type": "direct", "least_direct_gap_eV": 1.59, "band_gap_with_spin_orbit_eV": null, "sizes_of_the_largest_moments_within_atomic_spheres_μB": {"Ir": 0.91, "O": 0.17}}, "structure": {"cell": {"a": 5.498, "b": 5.908, "c": 9.518, "beta": 123.13}, "sites": [["Na", "2a", 0, 0, 0], ["Nd", "4e", 0.2245, 0.0736, 0.7441], ["Ir", "2d", 0.5, 0, 0.5], ["O", "4e", 0.1493, 0.1753, 0.4468], ["O", "4e", 0.279, 0.722, 0.438], ["O", "4e", 0.3776, 0.0452, 0.2629]], "relaxed_in": "r²SCAN", "starting_structure": "a measured one from the Crystallography Open Database"}, "ground_state": {"method": "r²SCAN", "program": "our DFT code", "energy_above_hull_meV_per_atom": 0, "band_gap_eV": 0.35, "magnetic_order_without_4f_moments": "antiferromagnetic"}, "notes_on_the_results": {"notes": ["HSE06 can hold up moments and open a false gap in a compound of a 4d or 5d metal that is really a metal, as many ruthenates and molybdates are.", "The remaining notes are on the crystal's structure and ground state.", "The ground state leaves out spin–orbit coupling, which is strong on Ir, and can change or remove the moments, and with them the order and any gap.", "By the formula's charges, its Ir has four 5d electrons, and in an octahedron spin–orbit coupling usually leaves such an ion with no moment (J = 0). So the real crystal may well have no moments on Ir, and no order of them. In our tests K₂OsBr₆ and Ba₂YIrO₆ kept their moments even with the coupling, though both are really non-magnetic (Warzanowski et al., doi:10.1103/PhysRevB.108.125120, 2023; and Hammerath et al., arXiv:1707.06027, 2017)."]}, "run_times": {"this_property": ["Our DFT code, HSE06 single point with band energies (40 atoms, 18 k-points, bands at 7 k-points, spin-polarised): 16 min on 32 vCPUs (AMD EPYC)."]}}